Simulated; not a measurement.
{"formula": "TiTcPtAl", "space_group": "F-43m", "property": "spin–orbit splittings at the band edges", "method": {"name": "r²SCAN with spin–orbit coupling", "program": "dft", "known_error": "In our tests on 11 semiconductors with no atom heavier than tellurium, r²SCAN's split-off energies were typically 5% under the measured ones (in Carrier and Wei, arXiv:cond-mat/0403409), while its gaps are usually too narrow, and its spin splittings have had only one test against measurement (Sakano et al., arXiv:1205.3005)."}, "notes": ["The bands, and so the gap, were made self-consistent with spin–orbit coupling, with no atom moved.", "Coordinates of k are in the reciprocal axes of the conventional cell.", "The remaining notes are on the crystal's structure and ground state.", "The ground state's two gaps alone don't show whether spin–orbit coupling has inverted the bands.", "In an intermetallic compound, boride, carbide or silicide of a transition metal, the gap in r²SCAN can be too wide as well as too narrow."], "values": {"r²SCAN_gap_without_the_coupling_eV": 0.26, "r²SCAN_gap_with_the_coupling_eV": 0.23, "valence_top_at": "near k = (0.03, 0.03, 0)", "conduction_bottom_at": "near k = (0.39, 0, 0)", "valence_split_off_energy_eV": 0.16, "valence_spin_splitting_meV": 46, "conduction_spin_splitting_meV": 0}, "structure": {"cell": {"a": 6.129}, "sites": [["Ti", "4a", 0, 0, 0], ["Tc", "4c", 0.25, 0.25, 0.25], ["Pt", "4d", 0.75, 0.75, 0.75], ["Al", "4b", 0.5, 0.5, 0.5]], "relaxed_in": "r²SCAN", "starting_structure": "a calculated one from the Open Quantum Materials Database"}, "ground_state": {"method": "r²SCAN", "program": "dft", "energy_above_hull_meV_per_atom": 0, "magnetic_order": "none"}, "notes_on_the_results": {"notes": ["Without the coupling, the valence edge at Γ is a threefold level. With it, the edge there is fourfold, counting spins, and a twofold level lies 161 meV lower, which is the split-off energy.", "Without the coupling, the conduction edge isn't a threefold level that lies clear of the other bands, so it gets no split-off energy.", "Spins at the valence edge: the band's two branches lie 46 meV apart. The edge lies 0.040 Å⁻¹ from Γ, where time reversal makes them meet, and 41 meV higher than the band there. At Γ the level is fourfold, or nearly, so no one linear coefficient describes it. In the directions that were tried, a step of 0.004 Å⁻¹ parts the two levels nearest the gap as an α of up to 0.61 eV Å would, which doesn't count.", "Spins at the conduction edge: the band's two branches lie within 1 meV of each other. The edge is a valley away from the k-points at which time reversal makes them meet, so it has no linear coefficient."]}, "run_times": {"this_property": ["r²SCAN+SOC single point with band energies (4 atoms, 6×6×6 k-mesh, with a search for the band edges over many further k-points): 13 s on 4 vCPUs (Intel Xeon)."]}}